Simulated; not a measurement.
{"reaction": "Sb(SiMe3)3 + NH3 → Sb(SiMe3)2(NH2) + SiHMe3", "what": "Exchange of SiMe3 in tris(trimethylsilyl)antimony with NH3, in the gas", "ligands": {"SiMe3": "trimethylsilyl", "NH2": "amido"}, "about": "Each species is calculated as one uncharged molecule in vacuum, in its lowest form found, whatever its form in a real solid, liquid or vapour. Molecules are chosen to fill series, and some have never been made.", "series": ["Exchange of X in SbX3 with NH3, in the gas", "Exchange of SiMe3 in Sb(SiMe3)3 with a co-reactant, in the gas"], "method": {"program": "The DFT code, in Gaussian basis sets, with all electrons and scalar relativity (X2C).", "structures": "Shapes, conformers and spins were searched with the learned potential OrbMol-v2. The lowest few of each spin were then relaxed in PBE0-D3(BJ), which also gave the harmonic vibrations. That used x2c-TZVPPall on C and H, and the energies' basis on other atoms.", "energies": "Single points on those structures, each with a search for lower electronic states, in x2c-TZVPPall (quadruple zeta from K on) with added diffuse functions, and with no counterpoise correction. Open shells are unrestricted, and so is a singlet where that lowers it. Each species has the spin that is lowest in ωB97M-V, which is the main method. ωB97M(2) is a double hybrid.", "CCSD(T)": "On restricted Hartree–Fock orbitals, in x2c-TZVPPall, plus MP2's change on going to x2c-QZVPPall with added diffuse functions. Hf to Hg instead have cc-pwCVTZ-PP and cc-pwCVQZ-PP, with core potentials. The valence is correlated, with any shells just under it, and the rest is frozen. It isn't extrapolated to a complete basis.", "thermal_terms": "An ideal gas at 1 bar, of rigid rotors with PBE0-D3(BJ)'s unscaled harmonic vibrations. The entropy of modes under about 100 cm⁻¹ is damped by Grimme's formula. Only one conformer counts, so entropies and free energies of floppy molecules are rough. All the methods share these terms, and the spin–orbit shift.", "charges_and_bond_orders": "Intrinsic charges and spin populations come from the DFT code's own form of intrinsic atomic orbitals, and bond orders are Wiberg–Mayer indices in similar orbitals.", "spin_orbit_coupling": "Its shift is that of self-consistent two-component PBE0, in a triple-zeta basis with spin–orbit core potentials on heavy atoms. A light degenerate radical has its first-order lowering instead, and a free F, Cl or Br atom has its hydride's shift plus that lowering (an atom's from the DFT code's built-in PBE atom)."}, "check_against_measurements": "This reaction counts as unchecked, as the check had too few cases like it. On 30 measured exchange enthalpies (nearly all the mean, per ligand, of replacing all of a centre's halides, methyls or hydrides with HF or water), ωB97M-V is off by a mean of 5 kJ/mol (11%), and passes the marks that were set beforehand.", "check_of_the_search": "Of 139 random reactions that were searched again, with 2.5 times the effort and other random starts, 0 of 263 species and 2 of 32 saddles came out over 4 kJ/mol lower. The largest fall in a barrier was 41 kJ/mol (13%). The reaction enthalpies moved by a mean of 0.1 kJ/mol (0.04%). That leaves out 1 whose repeat hadn't ended.", "products_less_reactants": {"enthalpy_at_298_K_kJ_per_mol": {"ωB97M-V": 80.3, "PBE0-D3(BJ)": 91.0, "r²SCAN-D4": 78.2, "ωB97M(2)": 81.4, "CCSD(T)": 82.8}, "agreement": "The 5 values agree on its sign. They span 13 kJ/mol, or 16% of ωB97M-V's.", "its_parts_kJ_per_mol": {"ωB97M-V electronic energy": 90.1, "spin–orbit shift": 0.1, "PBE0-D3(BJ) zero-point energy": -6.2, "heating to 298 K": -3.7}, "PBE0-D3(BJ)_entropy_at_298_K_J_per_mol_K": 44, "ωB97M-V_Gibbs_energy_at_1_bar_kJ_per_mol": {"298 K": 67, "500 K": 57, "700 K": 46}, "D3(BJ)_dispersion's_part_of_PBE0's_value_kJ_per_mol": 20.9}, "barrier": {"path": "One step, in the reactant's spin, in which one molecule of the co-reactant binds to the centre, and passes a hydrogen to the leaving ligand's donor atom. No other mechanism was searched, and one may be faster. Any complex of the two reactants isn't calculated here. Where a Lewis acid meets a base such as NH3 or H2O, the barrier from their complex can be higher by 100 kJ/mol or more.", "search": "It's the lowest found in 32 tries with the learned potential OrbMol-v2, refined in PBE0-D3(BJ). It was followed downhill to both sides in PBE0-D3(BJ) too.", "check_against_measurements": "This kind of step is unchecked, as the check had no such case. A check on 9 measured activation energies (of β-hydride elimination from alkyls of B, Al and Ga, and of the decay of SiH4, Si2H6 and GeH4) missed its marks, as only 5 gave a saddle in PBE0. With ωB97M-V added for such saddles, 9 of the same cases give one, and ωB97M-V is off by a mean of 10 kJ/mol (6.3%), and most on Si2H6, whose saddle lies under its products. Its changes between like molecules are 83% off, and too few are clear for a verdict.", "from_the_separate_reactants_to_the_saddle_without_tunnelling": {"enthalpy_at_298_K_kJ_per_mol": {"ωB97M-V": 242.5, "PBE0-D3(BJ)": 223.9, "r²SCAN-D4": 218.2, "ωB97M(2)": 246.8, "CCSD(T)": 243.2}, "agreement": "The 5 values agree on its sign. They span 29 kJ/mol, or 12% of ωB97M-V's.", "its_parts_kJ_per_mol": {"ωB97M-V electronic energy": 255.7, "spin–orbit shift": -0.2, "PBE0-D3(BJ) zero-point energy": -9.8, "heating to 298 K": -3.2}, "PBE0-D3(BJ)_entropy_at_298_K_J_per_mol_K": -135, "ωB97M-V_Gibbs_energy_at_1_bar_kJ_per_mol": {"298 K": 283, "500 K": 312, "700 K": 341}, "D3(BJ)_dispersion's_part_of_PBE0's_value_kJ_per_mol": -7.3}, "saddle_in_PBE0-D3(BJ)": {"imaginary_wavenumber_cm⁻¹": 790, "breaking": [{"bond": "N–H", "length_Å": 1.184, "order": 0.51}, {"bond": "Sb–Si", "length_Å": 3.603, "order": 0.17}], "forming": [{"bond": "Si–H", "length_Å": 2.019, "order": 0.37}, {"bond": "Sb–N", "length_Å": 2.182, "order": 0.63}], "moving_hydrogen's_intrinsic_charge_e": 0.18, "centre's_intrinsic_charge_e": 0.23, "atoms_Å": "Sb 0.000 0.000 0.000; C 3.597 0.394 -0.467; Si 2.445 -0.767 0.462; C 2.853 -2.529 -0.061; C 2.758 -0.571 2.304; H 3.491 0.286 -1.549; H 4.639 0.177 -0.213; H 3.398 1.436 -0.212; H 2.200 -3.266 0.409; H 3.883 -2.767 0.221; H 2.774 -2.651 -1.144; H 2.132 -1.239 2.897; H 2.558 0.453 2.627; H 3.804 -0.796 2.535; C -1.062 -3.458 -0.616; Si -1.155 -2.191 0.763; C -2.935 -1.831 1.207; C -0.308 -2.850 2.307; H -1.548 -4.386 -0.299; H -1.579 -3.093 -1.505; H -0.031 -3.699 -0.881; H -3.000 -1.069 1.987; H -3.502 -1.482 0.345; H -3.409 -2.741 1.586; H -0.849 -3.730 2.666; H 0.727 -3.142 2.128; H -0.318 -2.108 3.108; C -2.849 1.137 -3.894; Si -2.779 0.110 -2.290; C -3.998 -1.324 -2.597; C -3.604 1.237 -0.998; H -2.484 0.565 -4.751; H -3.874 1.454 -4.115; H -2.234 2.037 -3.813; H -5.004 -0.943 -2.804; H -3.681 -1.912 -3.463; H -4.072 -2.010 -1.751; H -4.616 1.513 -1.315; H -3.028 2.158 -0.878; H -3.677 0.771 -0.014; N 0.285 -0.693 -2.050; H -0.862 -0.525 -2.287; H 0.879 -0.076 -2.598; H 0.619 -1.649 -2.151"}}, "rates": {"method": "Transition-state theory for this one path, with no tunnelling or recrossing, for a free precursor molecule in 100 Pa of the co-reactant. It's capped where the step or its reverse would outrun the collisions of hard spheres 5 Å across. Where the two bind by over about 90 kJ/mol, most of the precursor can be held as their complex, and reacts more slowly than this. It's the forward rate alone, in the high-pressure limit, so a small molecule at a reactor's pressure can be far slower, and a surface far faster. The rates aren't checked against measurements, and an error of 10 kJ/mol changes one 8-fold at 300 °C. The methods share their entropies, whose error can be tenfold too, and isn't in the spread.", "200 °C": {"log10_of_the_rate_per_s": {"ωB97M-V": -24.0, "PBE0-D3(BJ)": -22.0, "r²SCAN-D4": -21.3, "ωB97M(2)": -24.5, "CCSD(T)": -24.1}, "spread_across_methods_in_powers_of_ten": 3.2, "in_ωB97M-V": {"set_by": "the saddle", "ΔH_kJ_per_mol": 243, "log10_of_the_prefactor_of_exp(−ΔH/RT)_per_s": 2.9}}, "300 °C": {"log10_of_the_rate_per_s": {"ωB97M-V": -19.3, "PBE0-D3(BJ)": -17.6, "r²SCAN-D4": -17.1, "ωB97M(2)": -19.7, "CCSD(T)": -19.4}, "spread_across_methods_in_powers_of_ten": 2.6, "in_ωB97M-V": {"set_by": "the saddle", "ΔH_kJ_per_mol": 244, "log10_of_the_prefactor_of_exp(−ΔH/RT)_per_s": 2.9}}, "400 °C": {"log10_of_the_rate_per_s": {"ωB97M-V": -16.0, "PBE0-D3(BJ)": -14.6, "r²SCAN-D4": -14.1, "ωB97M(2)": -16.4, "CCSD(T)": -16.1}, "spread_across_methods_in_powers_of_ten": 2.2, "in_ωB97M-V": {"set_by": "the saddle", "ΔH_kJ_per_mol": 246, "log10_of_the_prefactor_of_exp(−ΔH/RT)_per_s": 3.0}}}, "species": [{"species": "Sb(SiMe3)3", "name": "tris(trimethylsilyl)antimony", "formula": "C9H27SbSi3", "spin": "singlet", "starts_relaxed": {"by the learned potential": 32, "by DFT, until clearly higher": 1}, "in_PBE0-D3(BJ)": {"bonds_to_the_centre": [{"ligand": "SiMe3", "count": 3, "distances_Å": {"Sb–Si": 2.568}, "bond_order": 0.94, "relaxed_force_constant_N_per_m": 134, "ligand's_intrinsic_charge_e": 0.07}], "angles_degrees": {"Si–Sb–Si": [98]}, "centre's_charge_e": {"intrinsic": -0.2, "Bader": -0.45}, "dipole_moment_D": 1.35, "highest_filled_level_eV": -5.94, "orbital_gap_eV": 5.6, "zero_point_energy_kJ_per_mol": 880.4, "entropy_at_298_K_J_per_mol_K": 689, "strongest_harmonic_infrared_bands_[cm⁻¹,km/mol]": [[842, 502], [858, 421], [1267, 144], [3041, 101], [3122, 103]], "atoms_Å": "Sb 0.000 0.000 0.000; C 3.138 -0.169 -1.745; Si 2.014 -1.361 -0.830; C 1.602 -2.790 -1.978; C 2.920 -2.027 0.675; H 2.635 0.260 -2.614; H 4.039 -0.682 -2.094; H 3.443 0.655 -1.097; H 0.929 -3.507 -1.508; H 2.523 -3.316 -2.250; H 1.135 -2.439 -2.900; H 2.318 -2.760 1.214; H 3.170 -1.222 1.368; H 3.850 -2.515 0.371; C -0.894 -3.578 0.811; Si -1.105 -1.819 1.436; C -2.939 -1.430 1.557; C -0.340 -1.701 3.147; H -1.420 -4.268 1.478; H -1.300 -3.702 -0.194; H 0.157 -3.870 0.791; H -3.100 -0.410 1.913; H -3.436 -1.531 0.590; H -3.426 -2.114 2.257; H -0.796 -2.431 3.822; H 0.734 -1.896 3.113; H -0.485 -0.706 3.570; C -0.499 0.380 -3.562; Si -1.482 -0.234 -2.084; C -2.105 -1.969 -2.442; C -2.964 0.888 -1.824; H 0.351 -0.270 -3.778; H -1.133 0.410 -4.452; H -0.115 1.387 -3.386; H -2.702 -1.960 -3.359; H -1.285 -2.675 -2.579; H -2.740 -2.339 -1.636; H -3.621 0.865 -2.698; H -2.648 1.920 -1.661; H -3.547 0.577 -0.954"}}, {"species": "NH3", "name": "ammonia", "formula": "H3N", "smiles": "N", "spin": "singlet"}, {"species": "Sb(SiMe3)2(NH2)", "name": "amidobis(trimethylsilyl)antimony", "formula": "C6H20NSbSi2", "spin": "singlet", "starts_relaxed": {"by the learned potential": 32, "by DFT, until clearly higher": 2}, "in_PBE0-D3(BJ)": {"bonds_to_the_centre": [{"ligand": "SiMe3", "count": 1, "distances_Å": {"Sb–Si": 2.577}, "bond_order": 0.92, "relaxed_force_constant_N_per_m": 134, "ligand's_intrinsic_charge_e": 0.07}, {"ligand": "SiMe3", "count": 1, "distances_Å": {"Sb–Si": 2.591}, "bond_order": 0.92, "relaxed_force_constant_N_per_m": 127, "ligand's_intrinsic_charge_e": 0.04}, {"ligand": "NH2", "count": 1, "distances_Å": {"Sb–N": 2.075}, "bond_order": 0.87, "relaxed_force_constant_N_per_m": 212, "ligand's_intrinsic_charge_e": -0.35}], "angles_degrees": {"N–Sb–Si": [91, 99], "Si–Sb–Si": [97]}, "centre's_charge_e": {"intrinsic": 0.25, "Bader": 0.26}, "dipole_moment_D": 1.75, "highest_filled_level_eV": -6.05, "orbital_gap_eV": 5.25, "zero_point_energy_kJ_per_mol": 653.3, "entropy_at_298_K_J_per_mol_K": 594, "strongest_harmonic_infrared_bands_[cm⁻¹,km/mol]": [[694, 84], [842, 241], [857, 287], [870, 127], [1266, 116]], "atoms_Å": "Sb 0.000 0.000 0.000; C 0.394 -3.357 -1.451; Si 0.036 -1.603 -2.018; C 1.419 -0.973 -3.114; C -1.573 -1.548 -2.985; H -0.392 -3.742 -0.800; H 1.339 -3.405 -0.905; H 0.472 -4.023 -2.315; H 2.386 -1.047 -2.611; H 1.246 0.077 -3.361; H 1.472 -1.544 -4.045; H -1.481 -2.134 -3.904; H -2.409 -1.951 -2.412; H -1.814 -0.521 -3.267; C -2.581 0.053 2.585; Si -2.378 -0.599 0.836; C -3.666 0.218 -0.262; C -2.633 -2.460 0.848; H -3.583 -0.162 2.966; H -1.856 -0.406 3.261; H -2.430 1.134 2.621; H -4.670 -0.042 0.086; H -3.578 -0.098 -1.302; H -3.578 1.306 -0.226; H -1.857 -2.964 1.428; H -3.598 -2.704 1.300; H -2.621 -2.874 -0.161; N -0.493 1.598 -1.230; H -0.281 2.468 -0.759; H -1.483 1.614 -1.440"}}, {"species": "SiHMe3", "name": "trimethylsilane", "formula": "C3H10Si", "smiles": "C[SiH](C)C", "spin": "singlet"}], "run_times": ["search over shapes, conformers and spins, with the learned potential OrbMol-v2, 4 runs (4 to 40 atoms): 11 to 321 s each on 4 vCPUs (AMD EPYC).", "PBE0-D3(BJ) relaxations and vibrations, in the DFT code, 2 runs (30 to 40 atoms): 217 to 337 s each on 16 vCPUs (AMD EPYC).", "single points in four functionals, with PBE0's charges and bond orders, in the DFT code, 3 runs (30 to 44 atoms): 105 to 208 s each on 16 vCPUs (AMD EPYC).", "PBE0-D3(BJ) relaxations and vibrations, in the DFT code, 2 runs (4 to 14 atoms): 7 to 22 s each on 4 vCPUs (AMD EPYC).", "single points in four functionals, with PBE0's charges and bond orders, in the DFT code, 2 runs (4 to 14 atoms): 15 to 44 s each on 4 vCPUs (AMD EPYC).", "PBE0 single points without and with spin–orbit coupling, in the DFT code, 2 runs (40 to 44 atoms): 15 to 20 s each on 16 vCPUs (AMD EPYC).", "CCSD(T) in a triple-zeta basis, and MP2 in a quadruple-zeta one, in the DFT code, 3 runs (30 to 44 atoms): 44 to 140 s each on one H200.", "PBE0 single points without and with spin–orbit coupling, in the DFT code, 2 runs (4 to 14 atoms): 3 to 5 s each on 4 vCPUs (AMD EPYC).", "CCSD(T) in a triple-zeta basis, and MP2 in a quadruple-zeta one, in the DFT code (4 atoms): 3 s on 4 vCPUs (AMD EPYC).", "PBE0 single points without and with spin–orbit coupling, in the DFT code (30 atoms): 20 s on 8 vCPUs (AMD EPYC).", "CCSD(T) in a triple-zeta basis, and MP2 in a quadruple-zeta one, in the DFT code (14 atoms): 29 s on 16 vCPUs (Intel Xeon).", "search for the saddle point, with the learned potential OrbMol-v2 (44 atoms): 1,587 s on 4 vCPUs (AMD EPYC).", "PBE0-D3(BJ) saddle search and vibrations, in the DFT code (44 atoms): 1,004 s on 16 vCPUs (AMD EPYC)."]}